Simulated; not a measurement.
{"formula": "Li3P", "space_group": "P6_3/mmc", "property": "point defect", "of": {"defect": "Mg on Li's site", "site": ["Li", "4f", "1/3", "2/3", 0.5843]}, "method": {"name": "r²SCAN supercell at one k-point, searched from several starting structures in PBEsol, corrected for its size, and set against HSE06's band edges", "program": "VASP 6.6.1, with our DFT code for the band edges and the permittivity, and pydefect 0.10.1 for the correction"}, "notes": ["Charges from +1 to −1 were calculated, in a supercell of 64 atoms whose images lie 10.5 Å apart. There, at one mean-value k-point, away from Γ, VASP relaxed eleven defect structures with PBEsol, and then, with r²SCAN, the best at each charge that the defect held. A relaxation stops, often at its first step in the second functional, once it is predicted to gain under 4 meV more in the first or 8 meV in the second, and that gain is counted. One that runs out of steps may have up to 50 meV left. The size correction (after Kumagai and Oba) uses a static permittivity of 10.9 to 11.0 by axis. Of two sites it is on the one that is lowest at a charge of +1, by 0.16 eV in PBEsol. Its other charges were started only there, and on another site its levels may differ.", "Aligned by the mean electrostatic potential, HSE06's valence-band top lies 0.32 eV below r²SCAN's, and its conduction-band bottom 0.13 eV below r²SCAN's, whose gap is 1.11 eV with the supercell's settings. Unless it is said below, a deep level stays put while those edges move, so its depth changes by that edge's shift.", "Only the nearest neighbours are listed, so longer bonds may be left out."], "caution": "Some of these results are doubtful; see the notes after them.", "structure": {"cell": {"a": 4.229, "c": 7.557}, "sites": [["Li", "2b", 0, 0, 0.25], ["Li", "4f", "1/3", "2/3", 0.5843], ["P", "2c", "1/3", "2/3", 0.25]], "relaxed_in": "r²SCAN", "starting_structure": "a measured one from the Crystallography Open Database"}, "values": {"host_band_gap_eV": 1.3, "stable_charges": [1, 0], "transition_levels": [{"charges": "+1/0", "above_valence_band_eV": 1.27, "below_conduction_band_eV": 0.04, "kind": "shallow donor"}], "formation_energy_with_fermi_level_at_valence_band_top_eV": {"+1": -0.91, "0": 0.35}, "formation_energy_with_fermi_level_in_mid_gap_eV": -0.26, "growth_for_these_energies": {"favours_the_defect": "most", "chemical_potentials_from_elements_at_0_K_eV": {"Mg": 0.0, "Li": -0.24}, "in_equilibrium_with": ["elemental Mg", "solid LiMgP from the Materials Project"]}}, "ground_state": {"method": "r²SCAN", "program": "our DFT code", "energy_above_hull_meV_per_atom": 0, "magnetic_order": "none"}, "notes_on_the_results": {"notes": ["The level (+1/0) is shallow: no deeper state of its electron was found by a search that began in PBEsol, and a hydrogen-like model with a calculated band mass of 0.32 free-electron masses binds it by roughly 0.036 eV.", "At a charge of +1, it has 4 P at 2.53 to 2.68 Å and 7 Li at 2.61 to 2.88 Å, where Li had 7 Li at 2.50 to 2.75 Å and 4 P at 2.53 to 2.74 Å.", "At a charge of −1 the extra electrons spread widely from each of the search's usual starting structures that settled in PBEsol, whose conduction band lies too low. So four distorted starting structures were relaxed again at a k-point where that band lies 0.78 eV higher. None gave a settled structure with those electrons localised in the gap. A DX centre isn't ruled out.", "With the Fermi level less than 0.91 eV above the valence-band top its energy is below zero, so it would form until it had pushed the Fermi level back.", "The remaining notes are on the crystal's structure and ground state.", "Learned potentials relaxed some other structures of this formula and put them higher, and DFT didn't calculate them, so one may still be lower.", "At its size, the gap in r²SCAN is typically 20 to 40% too narrow, by our tests, and can be under half the real one."], "on_the_method": {"known_error": "Twenty donors' levels were 0.15 eV from measured ones on average, but the seven deeper than 0.1 eV were 0.4 off and the worst 1.4; formation energies were 0.5 eV off for Schottky and Frenkel pairs, nearly all in halides, and a like calculation of neutral oxygen vacancies was 0.8 eV off."}}, "run_times": {"this_property": ["Our DFT code, r²SCAN single point (8 atoms, 108 k-points): 4 s on 4 vCPUs (Intel Xeon).", "Our DFT code, HSE06 single point with band energies (8 atoms, 196 k-points, bands at 2 k-points): 25 s on 16 vCPUs (Intel Xeon).", "Our DFT code, r²SCAN single point with band energies (8 atoms, 196 k-points, bands at 4 k-points): 6 s on 4 vCPUs (Intel Xeon).", "Our DFT code, r²SCAN DFPT Γ-point phonons, permittivity and Born charges with their ground state (8 atoms, 196 k-points, further k-points of its own for the field's response): 17 s on 16 vCPUs (Intel Xeon).", "pydefect, finite-size charge corrections, 10 runs: 2 to 3 s each on 4 vCPUs (AMD EPYC), summing to 26 s.", "Its runs, timed or not, include those on the perfect crystal, and any on an element, but not those behind its hull of competing phases."]}}